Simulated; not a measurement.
{"formula": "Cs2HgZn3F12", "space_group": "C2/m", "property": "relaxed structure and formation energy", "method": {"name": "r²SCAN", "program": "dft", "known_error": "On oxides and halides in our tests, it missed measured formation enthalpies by 0.07 eV per atom and volumes by 1% on average. Its competing phases and elements may have used any of our builds. Put on one zero, their energies agreed within 0.13 meV per atom in nine of ten, but about one magnetic run in fifty ended in another state."}, "notes": ["A learned potential took the relaxation's first steps, and DFT finished it. No distortion of lower symmetry was looked for, except any that an order of spins or orbitals brings, so the crystal may be unstable against one.", "The values with spin–orbit coupling rest on a further run, with no atom moved and the spins started along c. All the others leave it out.", "The hull is built from a list of measured and predicted phases of these elements, in the same method. Most of those were relaxed by a learned potential and then loosely by DFT, which in a few left the potential's cell as it was.", "The states at the Fermi level are averaged over about 0.1 eV.", "A label such as Zn1 counts that element's sites, in the structure's order.", "The formation energy is relative to bcc Cs, solid Hg, hcp Zn and F₂ molecules.", "Our list of phases has no other structure of this formula, so none was compared.", "Without a U, r²SCAN can turn an insulating oxide or halide with moments into a metal.", "r²SCAN can give a metal moments that are too large, or that the real one lacks, and can choose the wrong order."], "caution": "Some of these results are doubtful; see the notes after them.", "structure": {"cell": {"a": 12.735, "b": 7.389, "c": 7.521, "beta": 124.08}, "sites": [["Cs", "4i", 0.3958, 0, 0.1643], ["Hg", "2a", 0, 0, 0], ["Zn", "2c", 0, 0, 0.5], ["Zn", "4f", 0.25, 0.25, 0.5], ["F", "4i", 0.0854, 0, 0.8307], ["F", "4i", 0.3015, 0, 0.5123], ["F", "8j", 0.1161, 0.19, 0.5436], ["F", "8j", 0.1262, 0.2315, 0.1822]], "relaxed_in": "r²SCAN", "before_relaxation": {"source": "a calculated one from the Alexandria database", "space_group": "R-3m", "cell": {"a": 7.509, "c": 19.072}, "sites": [["Cs", "6c", 0, 0, 0.3859], ["Hg", "3a", 0, 0, 0], ["Zn", "9d", 0.5, 0, 0.5], ["F", "18h", 0.1295, 0.8705, 0.1788], ["F", "18h", 0.1466, 0.8534, 0.9404]]}}, "values": {"formation_energy_eV_per_atom": -2.313, "energy_above_hull_meV_per_atom": 5, "cohesive_energy_eV_per_atom": 3.25, "band_gap_eV": 0.0, "states_at_fermi_level_per_eV_per_atom": 0.22, "unenhanced_sommerfeld_coefficient_mJ_per_K2_per_mol_of_atoms": 0.51, "density_g_per_cm3": 5.05, "volume_Å3_per_atom": 16.28, "magnetic_order": "antiferromagnetic", "kind_of_order_is_decided_in_this_method": false, "net_moment_μB_per_formula_unit": 0.0, "formation_energy_with_spin_orbit_eV_per_atom": -2.315, "band_gap_with_spin_orbit_eV": 0.0, "states_at_fermi_level_with_spin_orbit_per_eV_per_atom": 0.22, "dimensions_of_bonding": 3, "is_polar": false, "nearest_neighbours_Å": {"Zn–F": 1.93, "Hg–F": 2.09, "Cs–F": 3.16}, "neighbours": {"Cs": "13 F at 3.16 to 3.70 Å [2 more F at 3.90 Å]", "Hg": "6 F (2 at 2.09 and 4 at 2.22 Å) [HgF₆ octahedron, angles 79 to 101°]", "Zn1 and Zn2": "6 F at 1.93 to 2.08 Å [ZnF₆ octahedron, angles 85 to 95°]", "F1": "1 Zn at 2.08 Å, 1 Hg at 2.09 Å (Zn–F–Hg 129°) and 3 Cs (1 at 3.29 and 2 at 3.70 Å)", "F2 and F3": "2 Zn at 1.93 to 1.96 Å (142 to 143° apart) and 2 Cs at 3.20 to 3.51 Å", "F4": "1 Zn at 2.00 Å, 1 Hg at 2.22 Å (Zn–F–Hg 127°) and 2 Cs at 3.16 and 3.48 Å"}, "shortest_distances_of_other_pairs_Å": {"Zn–Zn": 3.68, "Hg–Zn": 3.76}, "lowest_mixture_of_other_formulas": [{"formula": "CsZn2F6", "space_group": "Fd-3m", "share_of_atoms": 0.75, "formation_energy_eV_per_atom": -2.483, "structure_is_by_analogy": true}, {"formula": "CsHgF4", "space_group": "C2/c", "share_of_atoms": 0.167, "formation_energy_eV_per_atom": -1.927, "structure_is_from": "Alexandria"}, {"formula": "HgF2", "space_group": "Fm-3m", "share_of_atoms": 0.083, "formation_energy_eV_per_atom": -1.614, "structure_is_from": "the Materials Project"}], "energy_above_that_mixture_meV_per_atom": 5}, "notes_on_the_results": {"notes": ["The crystal's relaxation began in space group R-3m with 18 atoms in the primitive cell, and didn't keep that symmetry.", "Through its 6 F, Hg shares corners with 6 Zn. Through its 6 F, each Zn shares corners with 2 Hg and 4 Zn (Zn–F–Zn 142 to 143°). That count leaves out Cs.", "The magnetic order is undecided, since the lowest states are too close to rank with confidence.", "Against the structure on which the magnetic orders were first compared, the lowest one's relaxation shifts atoms by up to 0.14 Å.", "Its Fermi level lies about 0.4 eV below a gap of about 4.0 eV, with 4 holes between them for every 36 atoms."]}, "run_times": {"relaxation_and_ground_state": ["The learned potential PET-MAD, first guess at the structure, which DFT may not use (18 atoms): 11 s on 4 vCPUs (AMD EPYC).", "r²SCAN single point, 6 runs (18 atoms): from 9 s (4×4×4 k-mesh, light settings) to 24 s (50 k-points, spin-polarised, light settings) on 4 vCPUs, summing to 96 s.", "r²SCAN single point, 10 runs (spin-polarised): from 8 s (36 atoms, 32 k-points, light settings) to 2.5 min (72 atoms, 128 k-points) on 16 vCPUs, summing to 6.6 min.", "r²SCAN relaxation, 4 runs (spin-polarised): from 14 s (18 atoms, 5×5×5 k-mesh, 5 steps) to 2.7 min (72 atoms, 36 k-points, 11 steps) on 16 vCPUs (AMD EPYC), summing to 4.4 min.", "r²SCAN single point with band energies (36 atoms, 256 k-points, bands at 149 k-points, spin-polarised): 2.2 min on 16 vCPUs (Intel Xeon).", "r²SCAN single point with density of states (36 atoms, 32 k-points, 256-point k-mesh for the density of states, spin-polarised): 61 s on 16 vCPUs (AMD EPYC).", "r²SCAN+SOC single point with density of states (36 atoms, 32 k-points, 256-point k-mesh for the density of states): 2.7 min on 16 vCPUs (AMD EPYC).", "Together these used 4.7 vCPU-hours."]}}